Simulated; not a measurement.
{"formula": "CuGeO3", "space_group": "R-3", "property": "magnetic ground state among collinear orders", "method": {"name": "r²SCAN", "program": "dft", "known_error": "On insulators without a U in our tests, it told rightly whether a magnet has a net moment or is an antiferromagnet in 124 of 135, missed measured ordered moments by 0.4 μB on average, and gave an order to 9 of 22 that really have none."}, "notes": ["The moments are spins alone, and a site's is that within a sphere whose radius is about 0.4 of its atom's shortest bond."], "caution": "Some of these results are doubtful; see the notes after them.", "values": {"magnetic_order": "antiferromagnetic", "kind_of_order_is_decided_in_this_method": true, "net_moment_μB_per_formula_unit": 0.0, "site_moments_μB": {"Cu": [0.65, -0.65]}, "list_of_orders": [{"order": "the ground state's order (spins opposed in all of the Cu–Cu pairs at 2.94 Å, all at 3.25 Å and none at 4.99 Å)", "energy_meV_per_magnetic_atom": -46}, {"order": "spins opposed in all of the Cu–Cu pairs at 2.94 Å, 2/3 at 3.25 Å and 1/3 at 4.99 Å", "energy_meV_per_magnetic_atom": -36}, {"order": "spins opposed in 2/3 of the Cu–Cu pairs at 2.94 Å, 2/3 at 3.25 Å and 1/3 at 4.99 Å", "energy_meV_per_magnetic_atom": -31}, {"order": "spins opposed in none of the Cu–Cu pairs at 2.94 Å, all at 3.25 Å and all at 4.99 Å", "energy_meV_per_magnetic_atom": -28}, {"order": "parallel spins", "energy_meV_per_magnetic_atom": 0}]}, "structure": {"cell": {"a": 14.899, "c": 7.979}, "sites": [["Cu", "18f", 0.0097, 0.4101, 0.4478], ["Ge", "18f", 0.0411, 0.8207, 0.5358], ["O", "18f", 0.0104, 0.7073, 0.4228], ["O", "18f", 0.0472, 0.5475, 0.3737], ["O", "18f", 0.0733, 0.1826, 0.4002]], "relaxed_in": "r²SCAN", "starting_structure": "a calculated one from the Materials Cloud three-dimensional crystals database, as copied in the data set Massive Atomic Diversity"}, "ground_state": {"method": "r²SCAN", "program": "dft", "energy_above_hull_meV_per_atom": 53}, "notes_on_the_results": {"notes": ["By their coarse meshes of k-points, the list's energies can be several meV off.", "Another structure of this formula, a measured one (COD 1539510) in space group Pmma, lies 17 meV per atom below the crystal.", "Spins are opposed in all of the Cu–Cu pairs at 2.96 Å and in all at 3.25 Å.", "This is the lowest state found from 14 collinear starts. The list's distances and energies, per Cu, are from rougher runs with fewer k-points, on the structure relaxed from parallel spins. With the two compared states relaxed and with the full k-points, this state lies 50 meV per Cu below parallel spins. The list leaves out further states, from −27 up.", "Without a U, the gap in r²SCAN of a compound with moments on an open d shell can be several times too narrow."]}}